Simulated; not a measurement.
{"formula": "Gd5Ga3", "space_group": "P4/ncc", "property": "Bader charges", "method": {"name": "r²SCAN, with Bader's analysis of the density", "program": "our DFT code", "known_error": "In our tests on over 100 crystals, our DFT code's and VASP's mean charges of an element differed by 0.01 e in the median, and by about 0.3 e at most, in perchlorates, where our DFT code's match a calculation with all the electrons."}, "notes": ["Sites are numbered by element in the order of the structure's list, and are given only where an element's atoms differ by 0.05 e or more.", "A Bader charge is not an oxidation state: in a salt it's usually smaller, and in an alloy it also counts how the atoms share the space.", "Our own script averages the atoms' charges, and gives any maximum of the density on a bond between two like atoms of a non-metal or metalloid to those atoms.", "Electrons between the atoms, as in an electride, count as an atom's unless the density has a maximum there.", "The remaining notes are on the crystal's structure and ground state.", "r²SCAN can choose the wrong magnetic order in a metal."], "values": {"mean_charges_e": {"Gd": 1.1, "Ga": -1.84}, "charges_of_unlike_sites_e": {"Gd1": 1.16, "Gd2": 1.09, "Ga1": -2.2, "Ga2": -1.65}, "mean_basin_volumes_Å3": {"Gd": 23.2, "Ga": 31.8}}, "structure": {"origin_choice": 2, "cell": {"a": 7.618, "c": 14.56}, "sites": [["Gd", "4c", 0.25, 0.25, 0.2293], ["Gd", "16g", 0.0667, 0.5941, 0.1003], ["Ga", "4c", 0.25, 0.25, 0.011], ["Ga", "8f", 0.1312, 0.8688, 0.25]], "relaxed_in": "r²SCAN", "starting_structure": "a measured one from the Crystallography Open Database"}, "ground_state": {"method": "r²SCAN", "program": "our DFT code", "energy_above_hull_meV_per_atom": 1, "magnetic_order": "antiferromagnetic"}, "run_times": {"this_property": ["Our DFT code, r²SCAN single point with Bader charges (32 atoms, 128 k-points, spin-polarised): 6.9 min on 16 vCPUs (Intel Xeon)."]}}